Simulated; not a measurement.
{"formula": "CuInCr4S8", "space_group": "F-43m", "property": "Raman spectrum", "method": {"name": "harmonic modes at Γ, from force constants by displacements in r²SCAN, and Born charges and Raman tensors by perturbation theory in PBEsol, with Placzek's formula for a powder's areas at 532 nm and 300 K, off resonance", "program": "The DFT code, with our own scripts for the modes, their symmetries and their areas", "known_error": "In our tests on 11 magnets with a gap, ten of them with a U, half of 62 measured Raman lines were met within 1.2%, and nine in ten within 3.8%."}, "notes": ["Strongest means of largest area. Widths aren't calculated, and a narrow line may stand taller.", "At third order the DFT code takes a magnet only in a GGA without a U, whose gap is usually far too narrow, and the response may then be several times too large.", "Only a few kinds of bond are examined in naming a mode's motion, so it may also stretch others.", "The magnetic order has less symmetry than the atoms, and the modes are averaged over its domains, so any splitting that it causes is left out.", "Polar modes are given at their transverse frequencies, with only the Raman area that is scattered within about 15 cm⁻¹ of those. Their longitudinal and oblique waves scatter at other frequencies, and are left out of the lines, the total and the shares.", "Scattering by magnons is left out.", "The remaining notes are on the crystal's structure and ground state.", "r²SCAN can choose the wrong magnetic order, or give one to a crystal that really has none."], "caution": "Some of these results are doubtful; see the notes after them.", "values": {"lines_allowed_by_symmetry": 13, "strongest_line_cm-1": null, "strongest_line_percent_of_area": null, "strongest_line_efficiency_1e-9_per_cm_per_sr": null, "total_efficiency_1e-9_per_cm_per_sr": null, "lines": [{"frequency_cm-1": 107, "symmetry": "T2", "area_percent_of_strongest": null, "kinetic_energy_and_motion": "In 63%, S 18%"}, {"frequency_cm-1": 116, "symmetry": "T2", "area_percent_of_strongest": null, "kinetic_energy_and_motion": "Cu 72%"}, {"frequency_cm-1": 199, "symmetry": "E", "area_percent_of_strongest": null, "kinetic_energy_and_motion": "Cr 78%, S 22%"}, {"frequency_cm-1": 223, "symmetry": "T2", "area_percent_of_strongest": null, "kinetic_energy_and_motion": "Cr 51%, S 33%"}, {"frequency_cm-1": 255, "symmetry": "E", "area_percent_of_strongest": null, "kinetic_energy_and_motion": "S 99%"}, {"frequency_cm-1": 278, "symmetry": "A1", "area_percent_of_strongest": null, "kinetic_energy_and_motion": "Cr 86%"}, {"frequency_cm-1": 290, "symmetry": "T2", "area_percent_of_strongest": null, "kinetic_energy_and_motion": "S 90%"}, {"frequency_cm-1": 303, "symmetry": "E", "area_percent_of_strongest": null, "kinetic_energy_and_motion": "S 79%, Cr 21%; stretches Cr–S"}, {"frequency_cm-1": 326, "symmetry": "T2", "area_percent_of_strongest": null, "kinetic_energy_and_motion": "S 52%, Cr 48%; stretches Cr–S"}, {"frequency_cm-1": 352, "symmetry": "T2", "area_percent_of_strongest": null, "kinetic_energy_and_motion": "S 83%"}, {"frequency_cm-1": 375, "symmetry": "A1", "area_percent_of_strongest": null, "kinetic_energy_and_motion": "S 87%; stretches Cr–S"}, {"frequency_cm-1": 383, "symmetry": "T2", "area_percent_of_strongest": null, "kinetic_energy_and_motion": "S 71%, Cr 26%; stretches Cr–S"}, {"frequency_cm-1": 402, "symmetry": "A1", "area_percent_of_strongest": null, "kinetic_energy_and_motion": "S 99%"}], "optical_modes_by_where_symmetry_allows_them": {"Raman": "3A1 + 3E", "Raman and infrared": "7T2", "neither Raman nor infrared": "3T1"}, "mean_electronic_permittivity_in_PBEsol": null}, "structure": {"cell": {"a": 10.073}, "sites": [["Cu", "4a", 0, 0, 0], ["In", "4c", 0.25, 0.25, 0.25], ["Cr", "16e", 0.6304, 0.6304, 0.6304], ["S", "16e", 0.3897, 0.3897, 0.3897], ["S", "16e", 0.8676, 0.8676, 0.8676]], "relaxed_in": "r²SCAN", "starting_structure": "a calculated one from the Materials Cloud three-dimensional crystals database, as copied in the data set Massive Atomic Diversity"}, "ground_state": {"method": "r²SCAN", "program": "dft", "energy_above_hull_meV_per_atom": 0, "magnetic_order": "antiferromagnetic"}, "notes_on_the_results": {"notes": ["The program's own bound on the numerical error of the Raman tensors, in PBEsol, stayed over a quarter of their largest entry on the meshes that were tried. So the lines' areas, the permittivity and any longitudinal frequency are unsettled, and nothing that rests on them counts as a value.", "By the unsettled areas, the line of largest area, at 402 cm⁻¹ and of symmetry A1, has an efficiency of 13563 × 10⁻⁹ per cm and steradian, and 58% of the area of all the transverse lines. Together, they have 23583 × 10⁻⁹ per cm and steradian.", "In the vibration at 402 cm⁻¹, with the largest move of an atom taken as 0.1 Å, the first-order changes of length include +0.02 Å for Cu–S (2.31 Å long), −0.05 to 0.00 Å for Cr–S (2.39 to 2.44 Å long, and changing most at 2.44) and +0.10 Å for In–S (2.44 Å long).", "For the three strongest lines by the unsettled areas, the sites with at least 15% of the kinetic energy are: S1 (96%) in the A1 line at 402 cm⁻¹; S2 (86%) in the A1 line at 375 cm⁻¹; Cu (72%) in the T2 line at 116 cm⁻¹. An element's sites are numbered in the structure's order.", "The Raman tensors hadn't settled with the k-points and the real-space grids. The DFT code bounds their error by 60% of the largest entry, and a strength goes as their square.", "With a least direct gap of only 0.54 eV in PBEsol, the Raman strengths are rough, and in our test a gap of 1.2 eV gave ZnO the wrong strongest line. They grow fast as a gap narrows, so any error in the gap shows in them, and a laser of 2.33 eV that is near the real gap, or above it, gives other strengths, by resonance.", "A separate calculation of its harmonic spectrum, by frozen waves, found no imaginary mode at its own wavevectors.", "The remaining notes are on the crystal's structure and ground state.", "In its magnetic order, a distortion strains the crystal by up to 0.3% and shifts atoms by up to 0.01 Å, which is averaged out in the structure that is given.", "Without a U, the gap in r²SCAN of a compound with moments on an open d shell can be several times too narrow."]}, "run_times": {"this_property": ["r²SCAN finite-difference Γ-point phonons with their ground state (28 atoms, 75 k-points, spin-polarised): 8.7 min on 16 vCPUs (AMD EPYC).", "PBEsol single point, 3 runs (28 atoms, spin-polarised): from 25 s (36 k-points) to 33 s (72 k-points) on 4 vCPUs (AMD EPYC), summing to 86 s.", "PBEsol DFPT Raman tensors and χ⁽²⁾ with their ground state (28 atoms, 48 k-points, 384-point k-mesh for the field's response in a reduced basis, spin-polarised): 56 min on 32 vCPUs (AMD EPYC).", "PBEsol DFPT Raman tensors and χ⁽²⁾ with their ground state, stopped by an error (28 atoms, 100 k-points, spin-polarised): 54 min on 16 vCPUs (Intel Xeon).", "PBEsol DFPT permittivity and Born charges with their ground state (28 atoms, 75 k-points, 144-point k-mesh for the density and further k-points of its own for the field's response, spin-polarised): 2.4 min on 32 vCPUs (Intel Xeon).", "PBEsol single point with band energies, 2 runs (28 atoms, 72 k-points, spin-polarised): 19 s (bands at 12 k-points) and 36 s (bands at 45 k-points) on 16 vCPUs (AMD EPYC).", "Together these used 48 vCPU-hours."]}}